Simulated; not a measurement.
{"formula": "CdZn2O3", "space_group": "Cc", "property": "quasiparticle band gap", "method": {"name": "G₀W₀ from r²SCAN with the DFT code's correction for the incomplete basis and the self-energy's off-diagonal terms, without phonons or spin–orbit coupling, but for the values that name the coupling", "program": "The DFT code, with the basis correction and the off-diagonal terms from", "known_error": "In our tests on 8 compounds of Zn, G₀W₀ from r²SCAN with the basis correction and the self-energy's diagonal alone missed 4 measured band gaps by 0.3 eV on average (by 11% in the median) and by 0.6 at worst, and was too wide in 3 and too narrow in 1. It lay from 0.13 eV below to 1.20 eV above the 4 measured optical gaps, which excitons can lower, and differed from them by 18% in the median. Spin–orbit coupling was included in those tests. This record also has the off-diagonal terms, which usually narrow the gaps of Zn's oxides. With them and with spin–orbit coupling, in 3 compounds of Zn, G₀W₀ from r²SCAN missed 3 measured band gaps by 0.2 eV on average (by 9% in the median) and by 0.3 at worst, and was too wide in 2 and too narrow in 1."}, "notes": ["For the gap with spin–orbit coupling, each band edge is moved as the coupling moves it in r²SCAN.", "Excitons absorb light below this gap: by some tens of meV in a covalent semiconductor, by up to several tenths of an eV in an oxide, and by 1 to 4 eV where molecular ions or separate groups, such as NO₂⁻ or VO₄³⁻, hold them."], "values": {"band_gap_eV": 1.96, "gap_type": "direct", "valence_top_at": "Γ", "conduction_bottom_at": "Γ", "least_direct_gap_eV": 1.96, "numerical_error_eV": 0.26, "quasiparticle_weight_at_valence_top": 0.7, "quasiparticle_weight_at_conduction_bottom": 0.77, "gap_between_the_same_states_in_r²SCAN_eV": 0.57, "gap_between_the_same_states_with_bare_exchange_eV": 9.4, "band_gap_with_spin_orbit_eV": 1.94, "least_direct_gap_with_spin_orbit_eV": 1.94}, "structure": {"cell": {"a": 5.761, "b": 10.081, "c": 5.713, "beta": 108.58}, "sites": [["Cd", "4a", 0, 0.0876, 0], ["Zn", "4a", 0.0004, 0.4176, 0.0068], ["Zn", "4a", 0.0017, 0.2558, 0.508], ["O", "4a", 0.0987, 0.4189, 0.3716], ["O", "4a", 0.1405, 0.2671, 0.8741], ["O", "4a", 0.1429, 0.0986, 0.403]], "relaxed_in": "r²SCAN", "starting_structure": "a calculated one from the Alexandria database"}, "ground_state": {"method": "r²SCAN", "program": "dft", "energy_above_hull_meV_per_atom": 47, "band_gap_eV": 0.57, "magnetic_order": "none"}, "notes_on_the_results": {"notes": ["On 192 k-points, with the screening and the empty bands cut off at 100 eV, G₀W₀'s gap is an unconverged 1.34 eV between the two states that form the edges with the basis correction, but before the bands mix. Extrapolating the mesh, from 96 and 192 points, changes that by +0.08 eV. The DFT code's own correction for the incomplete basis, taken from two further runs on 96 k-points, one without it and one with it and with the program's own choice of bands and screening cutoff, changes it by +0.64 eV. The self-energy's off-diagonal terms, which let the bands mix, are from one more run on that mesh, and change the gap by −0.09 eV. The numerical error is about ±0.26 eV, mostly from the basis. The basis's share of that error isn't measured for this crystal, but is taken as 40% of the correction, and at least 0.25 eV. That of the mixing isn't estimated, and is left out.", "G₀W₀ more than doubles r²SCAN's gap, so it depends more than usual on that start. In our tests on 14 such crystals (with an extrapolated basis), a start from HSE06 gave 0.1 to 1.3 eV more, with a median of 0.45.", "Where r²SCAN mixes Zn's filled 3d levels into the valence top, the off-diagonal terms can undo part of that and raise the top, though no second code has checked by how much.", "The weights Z, the gaps between the same states and any remark on the bands' order are for the states before they mix.", "The compact d levels of Cd and Zn converge very slowly with the basis in GW, so where they form a band edge, the gap rests on the DFT code's correction for that basis, and may be off by a few tenths of an eV. Its accuracy isn't established for Cd and Zn, where the error may be larger.", "Spin–orbit coupling changes r²SCAN's gap by under 0.02 eV.", "The quasiparticle equation is linearised, but for the off-diagonal terms' effect, which is the difference between its roots with and without them. The weights Z are from the runs without the basis correction.", "The DFT code gives the quasiparticle levels and their correction for the basis, and our own scripts extrapolate them in k-points and interpolate them onto a denser mesh of k-points."]}, "run_times": {"this_property": ["G₀W₀@r²SCAN quasiparticle energies with their ground state, 2 runs (12 atoms, 419 bands, 100 eV screening cutoff): 54 s (96 k-points) and 65 s (48 k-points) on 16 vCPUs.", "G₀W₀@r²SCAN quasiparticle energies with their ground state (12 atoms, 192 k-points, 419 bands, 100 eV screening cutoff): 3.6 min on 60 vCPUs (Intel Xeon).", "r²SCAN single point with band energies, 2 runs (12 atoms, 135 k-points): 13 s (bands at 39 k-points) and 15 s (bands at 35 k-points) on 4 vCPUs.", "G₀W₀@r²SCAN quasiparticle energies without the basis correction, with their ground state (12 atoms, 96 k-points, 419 bands, 100 eV screening cutoff): 17 min on 4 vCPUs (Intel Xeon).", "G₀W₀@r²SCAN quasiparticle energies with the basis correction, with their ground state (12 atoms, 96 k-points, 285 bands, 100 eV screening cutoff): 18 min on 4 vCPUs (Intel Xeon).", "G₀W₀@r²SCAN quasiparticle energies with the basis correction and off-diagonal terms, with their ground state (12 atoms, 96 k-points, 285 bands, 100 eV screening cutoff): 7.6 min on 4 vCPUs (Intel Xeon).", "r²SCAN+SOC single point with band energies (12 atoms, 96 k-points, with a search for the band edges over many further k-points): 18 s on 16 vCPUs (AMD EPYC).", "Together these used 7.1 vCPU-hours."]}}